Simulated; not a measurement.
{"formula": "AgNO3", "space_group": "P2_12_12", "property": "relaxed structure and formation energy", "method": {"name": "r²SCAN", "program": "dft", "known_error": "On oxides and halides in our tests, it missed measured formation enthalpies by 0.07 eV per atom and volumes by 1% on average. Its competing phases and elements may have used any of our builds. Put on one zero, their energies agreed within 0.13 meV per atom in nine of ten, but about one magnetic run in fifty ended in another state."}, "notes": ["A learned potential took the relaxation's first steps, and DFT finished it. No distortion of lower symmetry was looked for, except any that an order of spins or orbitals brings, so the crystal may be unstable against one.", "The hull is built from a list of measured and predicted phases of these elements, in the same method. Most of those were relaxed by a learned potential and then loosely by DFT, which in a few left the potential's cell as it was.", "In our tests the cohesive energies of 22 transition metals missed by 0.4 eV per atom on average, and a compound carries its elements' errors in proportion.", "A label such as O1 counts that element's sites, in the structure's order.", "The formation energy is relative to fcc Ag, N₂ molecules and O₂ molecules.", "r²SCAN puts Cu's and Ag's filled d levels too high, so such a compound's gap is typically 0.8 to 1.5 eV too narrow, and can close."], "structure": {"cell": {"a": 3.885, "b": 6.47, "c": 5.237}, "sites": [["Ag", "2a", 0, 0, 0.2063], ["N", "2b", 0, 0.5, 0.2873], ["O", "2b", 0, 0.5, 0.5278], ["O", "4c", 0.1747, 0.3682, 0.1681]], "relaxed_in": "r²SCAN", "before_relaxation": {"source": "a calculated one from the Alexandria database", "space_group": "P2_12_12", "cell": {"a": 4.054, "b": 6.693, "c": 5.204}, "sites": [["Ag", "2a", 0, 0, 0.2033], ["N", "2b", 0, 0.5, 0.2959], ["O", "2b", 0, 0.5, 0.5419], ["O", "4c", 0.1761, 0.374, 0.1757]]}}, "values": {"formation_energy_eV_per_atom": -0.274, "energy_above_hull_meV_per_atom": 26, "cohesive_energy_eV_per_atom": 3.51, "band_gap_eV": 2.5, "gap_is_direct": false, "least_direct_gap_eV": 2.54, "density_g_per_cm3": 4.29, "volume_Å3_per_atom": 13.16, "magnetic_order": "none", "dimensions_of_bonding": 3, "is_polar": false, "nearest_neighbours_Å": {"N–O": 1.26, "Ag–O": 2.39}, "neighbours": {"Ag": "6 O (2 at 2.39 and 4 at 2.48 Å)", "N": "3 O at 1.26 Å", "O1": "1 N at 1.26 Å and 2 Ag at 2.39 Å", "O2": "1 N at 1.26 Å and 2 Ag at 2.48 Å"}, "shortest_distances_of_other_pairs_Å": {"Ag–Ag": 3.88}, "lowest_mixture_of_other_formulas": [{"formula": "Ag(NO3)2", "space_group": "P2_1/c", "share_of_atoms": 0.847, "formation_energy_eV_per_atom": -0.252, "structure_is_by_analogy": true}, {"formula": "Ag3O", "space_group": "P-31m", "share_of_atoms": 0.141, "formation_energy_eV_per_atom": -0.128, "structure_is_from": "the Materials Project"}, {"formula": "N2", "space_group": "Pa-3", "share_of_atoms": 0.012, "formation_energy_eV_per_atom": -0.016, "structure_is_from": "the Materials Project"}], "energy_above_that_mixture_meV_per_atom": -42}, "measured": ["Measured on AgNO3 (Pbca): density 4.35 g/cm³ (298 K).", "Measured on AgNO3 (Pbca): density 4.352 g/cm³ (given as specific gravity).", "Measured on AgNO3 (orthorhombic, Pbca): density 4352 kg/m³ (293 K).", "Measured on AgNO3 (Pbca): formation enthalpy -124.4 kJ/mol, or -0.2579 eV/atom (298 K).", "Measured on AgNO3 (Pbca): formation enthalpy -124.4 kJ/mol (298 K).", "Measured on AgNO3 (Pbca): volume 12.97 Å³/atom (diffraction)."], "notes_on_the_results": {"notes": ["Through its 6 O, Ag shares corners with 6 Ag (Ag–O–Ag 109 to 122°) and 6 N. Through its 3 O, N shares corners with 6 Ag.", "The crystal lies 26 meV per atom above another structure of this formula, one from the Materials Project in space group Pbca. That structure has a formation energy of −0.300 eV per atom and 12.7 Å³ per atom, and is listed with 40 atoms in its primitive cell. On its own mesh of k-points, that structure's gap is 2.4 eV in r²SCAN.", "No moments survive from a start with parallel spins.", "The band gap is indirect, from the zone-boundary point k = (0, 0, 0.5) to a point near k = (0.31, 0, 0). The least direct gap lies at a point near k = (0.32, 0, 0). Here k is in the reciprocal axes of the conventional cell."]}, "run_times": {"relaxation_and_ground_state": ["The learned potential PET-MAD, first guess at the structure, which DFT may not use (10 atoms): 11 s on 4 vCPUs (Intel Xeon).", "r²SCAN single point, 2 runs (10 atoms): 16 s (72 k-points, spin-polarised) and 22 s (280 k-points) on 4 vCPUs (Intel Xeon).", "r²SCAN relaxation (10 atoms, 72 k-points, 9 steps): 30 s on 4 vCPUs (Intel Xeon).", "r²SCAN single point with band energies, 3 runs (10 atoms, 72 k-points): from 10 s (bands at 14 k-points) to 20 s (bands at 113 k-points) on 4 vCPUs (Intel Xeon), summing to 42 s.", "Together these used 8.1 vCPU-minutes."]}}